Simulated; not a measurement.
{"series": "Ta adatoms at a close-packed step of metals' fcc (100) faces", "what_changes": "the substrate's metal", "about": "These values are gathered from the members' own records, and the series may have further members that aren't given here. A pair of members is compared in the methods that have both. The methods disagree on it if two put it in opposite orders, each by more than any stated margin, and it's otherwise too close to tell if one is within that margin. Signs are counted likewise. A percentage is null where the mean size is within the margin. Agreement between methods doesn't show that they're right.", "quantities": [{"quantity": "adsorption energy at the step's foot, in eV", "methods_and_checks": ["Plane-wave PAW in the DFT code. Sites and paths were searched on a learned potential that was corrected to each member's first method, and were converged in every semilocal one, while any hybrid's values are single points. The steps lie only four to six rows apart, and wider terraces weren't tried. That, the slab's thinness and its k-mesh can each move a small value by a large part of itself. An adsorption energy is from the clean slab and the free atom, and is negative where the atom binds. Against 26 measured adsorption energies of metal atoms, nearly all on metals, r²SCAN+rVV10's median error is 26% (0.53 eV; always guessing the measured median gives 15%), and it binds too strongly in 21. That misses our mark of 10%."], "members": [{"member": "Al(100)", "note": "Its own record lists a doubt, and the adatom is only metastable on the surface.", "r²SCAN+rVV10": -5.695, "PBEsol": -6.399, "RPBE": -5.178}, {"member": "fcc Co(100)", "note": "Its own record lists a doubt, and the adatom is only metastable on the surface.", "RPBE": -6.743, "r²SCAN+rVV10": -7.071}, {"member": "Ni(100)", "note": "Its own record lists a doubt, and the adatom is only metastable on the surface.", "RPBE": -7.183, "r²SCAN+rVV10": -7.772}, {"member": "Cu(100)", "note": "Its own record lists a doubt, and the adatom is only metastable on the surface.", "r²SCAN+rVV10": -5.435, "PBEsol": -6.133, "RPBE": -4.555}, {"member": "Rh(100)", "note": "Its own record lists a doubt.", "PBEsol": -10.055, "r²SCAN+rVV10": -9.497, "RPBE": -8.45}, {"member": "Pd(100)", "note": "Its own record lists a doubt, and the adatom is only metastable on the surface.", "PBEsol": -9.864, "r²SCAN+rVV10": -9.086, "RPBE": -8.185}, {"member": "Ir(100)", "r²SCAN+rVV10": -10.036, "PBEsol": -10.46, "RPBE": -8.885}, {"member": "Pt(100)", "note": "Its own record lists a doubt, and the adatom is only metastable on the surface.", "r²SCAN+rVV10": -10.097, "PBEsol": -10.508, "RPBE": -8.963}], "agreement": {"margin": 0.02, "all methods": {"on_each_member's_sign": {"agree": 8, "disagree": 0}, "on_each_pair's_order": {"agree": 28, "disagree": 0}}, "RPBE against r²SCAN+rVV10": {"on_each_member's_sign": {"agree": 8, "disagree": 0}, "on_each_pair's_order": {"agree": 28, "disagree": 0}, "mean_difference": 0.818, "mean_absolute_difference_as_percent_of_the_mean_size": 10.1, "mean_absolute_difference_in_changes_between_members_as_percent_of_their_mean_size": 16.3}, "PBEsol against r²SCAN+rVV10": {"on_each_member's_sign": {"agree": 6, "disagree": 0}, "on_each_pair's_order": {"agree": 15, "disagree": 0}, "mean_difference": -0.596, "mean_absolute_difference_as_percent_of_the_mean_size": 7.2, "mean_absolute_difference_in_changes_between_members_as_percent_of_their_mean_size": 7.7}}}, {"quantity": "barrier for hopping along the step's foot, in eV", "methods_and_checks": ["Plane-wave PAW in the DFT code. Sites and paths were searched on a learned potential that was corrected to each member's first method, and were converged in every semilocal one, while any hybrid's values are single points. The steps lie only four to six rows apart, and wider terraces weren't tried. That, the slab's thinness and its k-mesh can each move a small value by a large part of itself. A barrier for hopping is the highest saddle on the lowest route that was found from the adatom's lowest site to a copy of it, less that site's energy. Against 5 measured barriers along steps, r²SCAN+rVV10's median error is 35% (0.27 eV), and against 10 measured Ehrlich–Schwoebel barriers it is 0.15 eV (120% of their mean size), with 0.68 eV the worst. PBEsol's are 39% and 136%, and RPBE's 30% and 98%. Always guessing the median measured value would err by 18% and 0.05 eV (44%), so both miss our marks. It was noticed afterwards that one measured descent probably counts from a trap at the step's brink. Counted so, r²SCAN+rVV10's median error falls to 0.10 eV (85%), which still misses. Real steps have kinks, at which descent can be easier."], "members": [{"member": "fcc Co(100)", "note": "Its own record lists a doubt, and the adatom is only metastable on the surface.", "RPBE": 0.294, "r²SCAN+rVV10": 0.313}, {"member": "Ni(100)", "note": "Its own record lists a doubt, and the adatom is only metastable on the surface.", "RPBE": 0.505, "r²SCAN+rVV10": 0.505}, {"member": "Cu(100)", "note": "Its own record lists a doubt, and the adatom is only metastable on the surface.", "r²SCAN+rVV10": 0.386, "PBEsol": 0.447, "RPBE": 0.387}, {"member": "Rh(100)", "note": "Its own record lists a doubt.", "PBEsol": 0.893, "r²SCAN+rVV10": 0.905, "RPBE": 0.832}, {"member": "Ir(100)", "r²SCAN+rVV10": 1.047, "PBEsol": 1.023, "RPBE": 0.973}, {"member": "Pt(100)", "note": "Its own record lists a doubt, and the adatom is only metastable on the surface.", "r²SCAN+rVV10": 1.1, "PBEsol": 1.1}]}, {"quantity": "Ehrlich–Schwoebel barrier, by a hop, in eV", "methods_and_checks": ["Plane-wave PAW in the DFT code. Sites and paths were searched on a learned potential that was corrected to each member's first method, and were converged in every semilocal one, while any hybrid's values are single points. The steps lie only four to six rows apart, and wider terraces weren't tried. That, the slab's thinness and its k-mesh can each move a small value by a large part of itself. An Ehrlich–Schwoebel barrier is the descent's saddle less that of the terrace's hop. Against 5 measured barriers along steps, r²SCAN+rVV10's median error is 35% (0.27 eV), and against 10 measured Ehrlich–Schwoebel barriers it is 0.15 eV (120% of their mean size), with 0.68 eV the worst. PBEsol's are 39% and 136%, and RPBE's 30% and 98%. Always guessing the median measured value would err by 18% and 0.05 eV (44%), so both miss our marks. It was noticed afterwards that one measured descent probably counts from a trap at the step's brink. Counted so, r²SCAN+rVV10's median error falls to 0.10 eV (85%), which still misses. Real steps have kinks, at which descent can be easier."], "members": [{"member": "fcc Co(100)", "note": "Its own record lists a doubt, and the adatom is only metastable on the surface.", "RPBE": 0.824, "r²SCAN+rVV10": 0.635}, {"member": "Ni(100)", "note": "Its own record lists a doubt, and the adatom is only metastable on the surface.", "RPBE": 1.034, "r²SCAN+rVV10": 1.305}, {"member": "Rh(100)", "note": "Its own record lists a doubt.", "PBEsol": 0.989, "r²SCAN+rVV10": 1.051, "RPBE": 0.857}, {"member": "Ir(100)"}, {"member": "Pt(100)", "note": "Its own record lists a doubt, and the adatom is only metastable on the surface.", "RPBE": 0.479}]}, {"quantity": "Ehrlich–Schwoebel barrier, by exchange, in eV", "methods_and_checks": ["Plane-wave PAW in the DFT code. Sites and paths were searched on a learned potential that was corrected to each member's first method, and were converged in every semilocal one, while any hybrid's values are single points. The steps lie only four to six rows apart, and wider terraces weren't tried. That, the slab's thinness and its k-mesh can each move a small value by a large part of itself. An Ehrlich–Schwoebel barrier is the descent's saddle less that of the terrace's hop. Against 5 measured barriers along steps, r²SCAN+rVV10's median error is 35% (0.27 eV), and against 10 measured Ehrlich–Schwoebel barriers it is 0.15 eV (120% of their mean size), with 0.68 eV the worst. PBEsol's are 39% and 136%, and RPBE's 30% and 98%. Always guessing the median measured value would err by 18% and 0.05 eV (44%), so both miss our marks. It was noticed afterwards that one measured descent probably counts from a trap at the step's brink. Counted so, r²SCAN+rVV10's median error falls to 0.10 eV (85%), which still misses. Real steps have kinks, at which descent can be easier."], "members": [{"member": "fcc Co(100)", "note": "Its own record lists a doubt, and the adatom is only metastable on the surface.", "RPBE": -0.063}, {"member": "Ni(100)", "note": "Its own record lists a doubt, and the adatom is only metastable on the surface.", "RPBE": -0.461, "r²SCAN+rVV10": -0.132}, {"member": "Rh(100)", "note": "Its own record lists a doubt.", "PBEsol": -0.303, "r²SCAN+rVV10": -0.385, "RPBE": -0.413}, {"member": "Ir(100)"}, {"member": "Pt(100)", "note": "Its own record lists a doubt, and the adatom is only metastable on the surface.", "RPBE": -1.557}]}, {"quantity": "energy at the step's foot, from the terrace, in eV", "methods_and_checks": ["Plane-wave PAW in the DFT code. Sites and paths were searched on a learned potential that was corrected to each member's first method, and were converged in every semilocal one, while any hybrid's values are single points. The steps lie only four to six rows apart, and wider terraces weren't tried. That, the slab's thinness and its k-mesh can each move a small value by a large part of itself. It is negative where the step's foot binds the adatom more strongly than the terrace does. It wasn't checked against measurements."], "members": [{"member": "fcc Co(100)", "note": "Its own record lists a doubt, and the adatom is only metastable on the surface.", "RPBE": -0.489, "r²SCAN+rVV10": -0.942}, {"member": "Ni(100)", "note": "Its own record lists a doubt, and the adatom is only metastable on the surface.", "RPBE": -0.602, "r²SCAN+rVV10": -0.564}, {"member": "Cu(100)", "note": "Its own record lists a doubt, and the adatom is only metastable on the surface.", "r²SCAN+rVV10": -0.848}, {"member": "Rh(100)", "note": "Its own record lists a doubt.", "r²SCAN+rVV10": -0.46}, {"member": "Pd(100)", "note": "Its own record lists a doubt, and the adatom is only metastable on the surface.", "PBEsol": -0.653, "r²SCAN+rVV10": -0.617, "RPBE": -0.505}, {"member": "Ir(100)"}, {"member": "Pt(100)", "note": "Its own record lists a doubt, and the adatom is only metastable on the surface."}]}]}